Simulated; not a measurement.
{"formula": "FeCoB2", "space_group": "Pmn2_1", "property": "plasma frequency and Fermi velocity", "method": {"name": "r²SCAN", "program": "The DFT code and BoltzTraP2 26.3.1", "known_error": "In our tests on 28 metals, its plasma frequencies missed the measured ones by 13% in the median and were mostly too high, most of all in the magnets Fe and FeSn, at 1.7 and 2.6 times the measured."}, "notes": ["BoltzTraP2 interpolated the bands from 510 irreducible k-points. The sums over the Fermi surface are at 300 K, without spin–orbit coupling. The plasma frequency is Drude's, unscreened. All electrons are taken to have one mean free path λ, which isn't calculated. Correlations that make electrons heavier are left out.", "These are the figures of the magnetic order that is given, and can change much with that order.", "The remaining notes are on the crystal's structure and ground state.", "r²SCAN puts the magnetic metals Cr, Fe and Co too low in energy beside many of their compounds, so one that has been made can seem unstable, most of all where that element is among its competing phases.", "r²SCAN can give a metal moments that are too large, or that the real one lacks, and can choose the wrong order."], "structure": {"cell": {"a": 2.967, "b": 5.339, "c": 3.953}, "sites": [["Fe", "2a", 0, 0.0652, 0], ["Co", "2a", 0, 0.5766, 0.253], ["B", "2a", 0, 0.2264, 0.4961], ["B", "2a", 0, 0.7045, 0.754]], "relaxed_in": "r²SCAN", "starting_structure": "a calculated one from the Open Quantum Materials Database"}, "values": {"plasma_frequency_eV": 2.97, "rms_fermi_velocity_1e5_m_per_s": 2.42, "resistivity_times_mean_free_path_1e-16_ohm_m2": 15.3, "lowest_plasma_frequency_eV": 2.84, "highest_plasma_frequency_eV": 3.11, "resistivity_times_mean_free_path_along_best_axis_1e-16_ohm_m2": 12.5, "resistivity_times_mean_free_path_along_worst_axis_1e-16_ohm_m2": 17.5, "spin_polarisation_of_current_percent": -9}, "ground_state": {"method": "r²SCAN", "program": "dft", "energy_above_hull_meV_per_atom": 34, "magnetic_order": "ferrimagnetic"}, "notes_on_the_results": {"notes": ["The plasma frequency is 3.11 eV along a, 2.96 along c and 2.84 along b, with a root mean square of 2.97.", "The resistivity times λ is 12.5 × 10⁻¹⁶ Ω m² along a, 17.0 along c and 17.5 along b, with a harmonic mean of 15.3.", "The mean plasma frequency is 2.01 eV for the majority spin and 2.19 eV for the minority spin, which add in squares. In these sums the two spins have 0.09 and 0.36 states per eV and atom, with root-mean-square velocities of 3.60 and 2.00 × 10⁵ m/s. With one relaxation time, the current's spin polarisation is 9%, in favour of the minority spin."]}, "run_times": {"this_property": ["r²SCAN single point with band energies, 3 runs (8 atoms, 1,584 k-points, spin-polarised): from 19 s (bands at 192 k-points) to 24 s (bands at 510 k-points) on 16 vCPUs (AMD EPYC), summing to 64 s.", "BoltzTraP2, band interpolation and Boltzmann transport, 2 runs (8 atoms, 9 bands): 6 s (192 irreducible k-points) and 6 s (510 irreducible k-points) on 4 vCPUs (AMD EPYC).", "Together these used 18 vCPU-minutes."]}}